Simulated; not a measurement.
{"formula": "ErPdSb", "space_group": "F-43m", "property": "relaxed structure and ground state", "method": {"name": "MS2", "program": "VASP 6.6.1", "in_general": "The crystal is relaxed with density functional theory in VASP, a plane-wave PAW code, using MS2, a meta-GGA functional, with spin. DFT starts from a learned potential's guess (PET-MAD or PET-OMat) where that lies near the starting structure, and from the starting structure too where the guess goes far. A few collinear magnetic orders are tried wherever a moment survives, and the relaxation keeps the starting symmetry unless such an order lowers it. All this is at 0 K, for perfectly ordered crystals, without zero-point energy, spin–orbit coupling, a Hubbard U or long-range dispersion forces. VASP gives the energies, forces and stresses, and our own optimiser moves the atoms and the cell, with the stress corrected for the finite cutoff. In our tests, runs on one structure settled in states up to 0.17 eV per atom apart, and volumes were up to 8% too small.", "caveats": ["Holding 4f in the core can leave false steps in formation energy against La and Lu, which keep it in the valence. We haven't measured them in MS2. A frozen 4f shell overstates the lanthanides' contraction. In our r²SCAN tests against measured cells, insulators' volumes were typically 2% too large with Pr or Nd and 1 to 2% too small with Dy to Tm, against 0.5% too large with Y, La or Lu.", "Our PAW files hold the 4f electrons of Er in the core, as those of a trivalent ion, so its 4f moments and levels are left out unless a method treats that shell by name."]}, "notes": ["Er is calculated as trivalent, with its 4f electrons held in the core, so their moment and levels are left out.", "Holding 4f in the core can leave false steps in formation energy against La and Lu, which keep it in the valence. We haven't measured them in MS2. A frozen 4f shell overstates the lanthanides' contraction. In our r²SCAN tests against measured cells, insulators' volumes were typically 2% too large with Pr or Nd and 1 to 2% too small with Dy to Tm, against 0.5% too large with Y, La or Lu."], "structure": {"cell": {"a": 6.469}, "sites": [["Er", "4a", 0, 0, 0], ["Pd", "4c", 0.25, 0.25, 0.25], ["Sb", "4b", 0.5, 0.5, 0.5]], "relaxed_in": "MS2", "starting_structure": "a calculated one from the Materials Project", "before_relaxation": {"space_group": "F-43m", "cell": {"a": 6.524}, "sites": [["Er", "4a", 0, 0, 0], ["Pd", "4c", 0.25, 0.25, 0.25], ["Sb", "4b", 0.5, 0.5, 0.5]]}}, "values": {"volume_Å3_per_atom": 22.55, "density_g_per_cm3": 9.7, "formation_energy_eV_per_atom": -1.144, "band_gap_eV": 0.23, "least_direct_gap_eV": 1.04, "magnetic_order_without_4f_moments": "none"}, "notes_on_the_results": {"notes": ["Relaxed ErPdSb: space group F-43m, 3 atoms in the primitive cell, 22.55 Å³ per atom, 9.70 g/cm³", "Neighbours: Er has 4 Pd at 2.80 Å and 6 Sb at 3.23 Å. Pd has 4 Sb at 2.80 Å and 4 Er at 2.80 Å. Sb has 4 Pd at 2.80 Å and 6 Er at 3.23 Å.", "Formation energy: −1.144 eV per atom, from hcp Er (space group P6_3/mmc), fcc Pd (space group Fm-3m, ferromagnetic in MS2, unlike the real metal) and rhombohedral Sb (space group R-3m).", "Magnetism: no moments survive from a start with parallel spins. Er's 4f moment is left out, since its 4f electrons are held in the core.", "Band gap (MS2): 0.23 eV, indirect, from Γ to X. The least direct gap is 1.04 eV, at a point near k = (0.1, 0.04, 0.01). Here k is in the reciprocal axes of the conventional cell."]}, "run_times": {"this_calculation": ["VASP, MS2 single point, 3 runs (3 atoms): from 49 s (4×4×4 k-mesh, spin-polarised, light settings) to 64 s (8×8×8 k-mesh) on 4 vCPUs (Intel Xeon), summing to 2.7 min.", "The learned potential PET-OMat, finite-difference Hessian to precondition DFT's relaxation (3 atoms): 15 s on 4 vCPUs (AMD EPYC).", "VASP, MS2 relaxation (3 atoms, 5×5×5 k-mesh, 3 steps): 84 s on 4 vCPUs (AMD EPYC).", "VASP, MS2 single point with band energies (3 atoms, 7×7×7 k-mesh, bands at 99 k-points): 3.9 min on 4 vCPUs (AMD EPYC).", "Together these used 33 vCPU-minutes."]}}